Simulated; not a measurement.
{"formula": "PdSb2O6", "space_group": "P4_2/mnm", "property": "lattice thermal conductivity", "of": {"temperature_K": 600}, "method": {"name": "the phonons' Boltzmann equation with three-phonon, four-phonon and isotope scattering but none by electrons or spins, and wave-like tunnelling between branches, on forces from r²SCAN", "program": "The DFT code, phono3py 4.13 and FourPhonon 1.3, with our own scripts for the force constants", "known_error": "In our test of r²SCAN near 300 K on 44 crystals that are bonded in three dimensions, it lay typically 13% above single crystals' measured values and 50% above polycrystals', and one in ten was off by a factor of 2. None of those was a metal or a magnet, or held hydrogen."}, "notes": ["The conductivity is a mean over directions, for the perfect lattice as it is at 0 K, whether or not that survives to this temperature.", "The force constants were fitted to the forces in 34 randomly displaced supercells, without the long-range forces of Born charges, for which the crystal's gap in r²SCAN is too narrow.", "The strongest bonds set the cubic forces' share, which says little of a loosely held atom.", "The carriers' medians are weighted by the heat that each mode carries, and that of the free path needn't be the product of the other two. These medians follow whichever modes still carry the heat, so more scattering can raise them.", "Branches are counted from the lowest at each wavevector.", "The phonons' mesh has 405 wavevectors, and a listed mode's share of the heat is that of all its equivalent wavevectors together. The modes nearest Γ also stand for the longer waves that the mesh misses, so their shares, and those of the lowest frequencies, depend on the mesh.", "Tunnelling between branches is in the conductivity, and is left out of the shares of the heat and of the medians.", "The crystal is taken as perfectly ordered, and any mixing of its elements on one kind of site, as in a solid solution, would usually lower the conductivity, and greatly if their masses differ widely.", "As calculated, the crystal has no gap, or one of under 0.1 eV. Heat that electrons carry, which is most of a good metal's, is left out, and so is their scattering of phonons.", "An element's sites are numbered in the order in which the structure lists them.", "The heat capacity and the diffusivity too are the vibrations' alone.", "Wavevectors q are in the reciprocal axes of the conventional cell.", "The values leave out spin–orbit coupling.", "The remaining notes are on the crystal's structure and ground state.", "r²SCAN can choose the wrong magnetic order, or give one to a crystal that really has none."], "caution": "The crystal's structure or ground state is in some doubt; see the notes after the results.", "structure": {"cell": {"a": 4.765, "c": 9.474}, "sites": [["Pd", "2a", 0, 0, 0], ["Sb", "4e", 0, 0, 0.3321], ["O", "4f", 0.3182, 0.3182, 0], ["O", "8j", 0.2962, 0.2962, 0.3199]], "relaxed_in": "r²SCAN", "starting_structure": "a guess, made by putting other elements into another crystal's structure, and relaxing or resizing it with learned potentials"}, "values": {"conductivity_W_per_m_K": 12, "conductivity_by_axis_W_per_m_K": {"a": 11, "b": 11, "c": 13}, "isotopically_pure_conductivity_W_per_m_K": 12, "conductivity_in_100_nm_grains_W_per_m_K": 8.0, "conductivity_by_axis_within_one_100_nm_grain_W_per_m_K": {"a": 7.9, "b": 7.9, "c": 8.2}, "frequency_below_which_heat_is_carried_in_100_nm_grains_cm-1": {"50%": 105, "90%": 208}, "percent_of_heat_by_the_lowest_three_branches_in_100_nm_grains": 53, "lattice_thermal_diffusivity_mm2_per_s": 3.6, "isochoric_heat_capacity_MJ_per_m3_K": 3.19, "heat_carriers": {"median_free_path_nm": 33, "median_speed_km_per_s": 3.2, "median_lifetime_ps": 9.0, "percent_of_heat_capacity_that_carries_half_the_heat": 1.5}, "frequency_below_which_heat_is_carried_cm-1": {"50%": 88, "90%": 193}, "percent_of_heat_by_frequency_cm-1": {"0 to 50": 18, "50 to 75": 23, "75 to 100": 18, "100 to 125": 15, "125 to 150": 7, "150 to 175": 6, "175 to 200": 5, "200 to 225": 4, "225 to 250": 2, "over 250": 4}, "percent_of_heat_by_branch": {"1": 28, "2": 21, "3": 16, "4": 4, "5": 2, "6": 7, "7 to 54": 24}, "modes_that_carry_the_most_heat": [{"branch": 3, "at": "q = (0, 0, 1/5)", "equivalent_wavevectors": 2, "frequency_cm-1": 54, "speed_km_per_s": 7.6, "lifetime_ps": 38, "percent_of_heat": 3.1}, {"branch": 3, "at": "q = (1/9, 0, 1/5)", "equivalent_wavevectors": 8, "frequency_cm-1": 69, "speed_km_per_s": 6.5, "lifetime_ps": 13, "percent_of_heat": 3.0}, {"branch": 1, "at": "q = (1/9, 0, 1/5)", "equivalent_wavevectors": 8, "frequency_cm-1": 35, "speed_km_per_s": 3.4, "lifetime_ps": 40, "percent_of_heat": 2.5}, {"branch": 1, "at": "q = (1/9, 0, 0)", "equivalent_wavevectors": 4, "frequency_cm-1": 25, "speed_km_per_s": 3.2, "lifetime_ps": 75, "percent_of_heat": 2.5}, {"branch": 2, "at": "q = (1/9, 0, 1/5)", "equivalent_wavevectors": 8, "frequency_cm-1": 45, "speed_km_per_s": 4.4, "lifetime_ps": 22, "percent_of_heat": 2.3}, {"branch": 2, "at": "q = (1/9, 1/9, 1/5)", "equivalent_wavevectors": 8, "frequency_cm-1": 53, "speed_km_per_s": 4.2, "lifetime_ps": 24, "percent_of_heat": 2.1}, {"branch": 3, "at": "q = (1/9, 0, 0)", "equivalent_wavevectors": 4, "frequency_cm-1": 44, "speed_km_per_s": 5.7, "lifetime_ps": 20, "percent_of_heat": 2.0}, {"branch": 1, "at": "q = (2/9, 1/9, 1/5)", "equivalent_wavevectors": 16, "frequency_cm-1": 56, "speed_km_per_s": 3.7, "lifetime_ps": 19, "percent_of_heat": 2.0}], "heat_capacity_weighted_anharmonic_linewidth_percent_of_frequency": 2.0, "cubic_forces_at_classical_thermal_displacements_percent_of_harmonic": 20, "four_phonon_percent_of_heat_carrying_phonons_scattering": 11, "tunnelling_percent_of_conductivity": 3}, "ground_state": {"method": "r²SCAN", "program": "dft", "energy_above_hull_meV_per_atom": 0, "magnetic_order": "antiferromagnetic"}, "notes_on_the_results": {"notes": ["The forces are those of the antiferromagnetic state that was calculated, at 0 K. Its spins then have less symmetry than the crystal, so the fit averages the force constants over their domains, and misses the harmonic forces by 1.9%. Heat that the spins carry is left out, and so is their scattering of phonons. That scattering would lower the lattice's part, above all where the spins are disordered. In our test at 300 K, MnF₂, MnO and MnTe, and NiO and Fe₂O₃ with a U, came out at 0.7 to 1.4 times their measured conductivities, but Cr₂O₃ at 3.4 times.", "The conductivity would be 13% higher without four-phonon scattering, and unchanged in the relaxation-time approximation.", "Our own correction for the longest sound waves, which phono3py's mesh samples poorly, gives 10% of the conductivity.", "The grains' walls are taken to scatter every phonon. The conductivity in grains includes 0.41 W/(m K) of tunnelling, which was calculated again with the walls' scattering added to the modes' widths. The values by axis within one grain include tunnelling.", "Tunnelling isn't calculated again for the mean values without four-phonon scattering and with one isotope of each element, but is held at 0.41 W/(m K).", "By the fitted force constants, the lowest optical mode at Γ is 80 cm⁻¹, moving the atoms mostly perpendicular to c, with 100% of its kinetic energy on O (82% on O2 and 18% on O1); and the lowest mode of the waves that double the cell, at Z, is 51 cm⁻¹, moving the atoms mostly perpendicular to c, with 55% of its kinetic energy on Sb, 23% on Pd and 23% on O (17% on O2). A mode can be low because its atoms are heavy, so these shares needn't show which atom is held most loosely.", "A separate calculation of its harmonic spectrum, by frozen waves, found no imaginary mode at its own wavevectors.", "The remaining notes are on the crystal's structure and ground state.", "The ground state's band edges weren't searched for again with spin–orbit coupling, so its gap with that may be too wide.", "Without a U, the gap in r²SCAN of a compound with moments on an open d shell can be several times too narrow."]}, "run_times": {"this_property": ["Drawing of randomly displaced supercells: 2 s on 4 vCPUs (AMD EPYC).", "r²SCAN single point, 38 runs (spin-polarised): from 1.9 min (108 atoms, 18 k-points) to 12 min (180 atoms, 32 k-points) on 16 vCPUs (AMD EPYC), summing to 2.7 h.", "phono3py and FourPhonon, phonon Boltzmann transport with three-phonon scattering and randomly sampled four-phonon processes, after a fit of force constants to given forces (18 atoms, 405 three-phonon q-points): 2.2 min on 16 vCPUs (AMD EPYC).", "Together these used 44 vCPU-hours."]}}